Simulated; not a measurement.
{"formula": "CePdAl", "space_group": "P-62m", "property": "relaxed structure and formation energy", "method": {"name": "r²SCAN", "program": "dft", "known_error": "On alloys and other crystals with few anions or none in our tests, it missed measured formation enthalpies by 0.05 eV per atom and volumes by 1.5% on average. Its competing phases and elements may have used any of our builds."}, "notes": ["A learned potential took the relaxation's first steps, and DFT finished it. No distortion of lower symmetry was looked for, except any that an order of spins or orbitals brings, so the crystal may be unstable against one.", "In our tests the cohesive energies of 22 transition metals missed by 0.4 eV per atom on average, and a compound carries its elements' errors in proportion.", "The states at the Fermi level are averaged over about 0.1 eV.", "A label such as Pd1 counts that element's sites, in the structure's order.", "The formation energy is relative to fcc Ce, fcc Pd (ferromagnetic in r²SCAN, unlike the real metal; the moments lower it by about 10 meV per atom) and fcc Al.", "r²SCAN leaves the 4f electron of trivalent Ce at the Fermi level, which can make an insulator a metal. A partly filled 4f shell has several states in r²SCAN, and a calculation can end in one that is up to 0.1 eV per atom above the lowest.", "r²SCAN can give a metal moments that are too large, or that the real one lacks, and can choose the wrong order.", "The moment on Ce is the spin alone, without the orbital moment, which opposes the spin and is usually larger."], "caution": "Some of these results are doubtful; see the notes after them.", "structure": {"cell": {"a": 7.194, "c": 4.233}, "sites": [["Ce", "3f", 0.4229, 0, 0], ["Pd", "1a", 0, 0, 0], ["Pd", "2d", "1/3", "2/3", 0.5], ["Al", "3g", 0.7737, 0, 0.5]], "relaxed_in": "r²SCAN", "before_relaxation": {"source": "a measured one from the Crystallography Open Database", "space_group": "P-62m", "cell": {"a": 7.22, "c": 4.233}, "sites": [["Ce", "3f", 0.4208, 0, 0], ["Pd", "1a", 0, 0, 0], ["Pd", "2d", "1/3", "2/3", 0.5], ["Al", "3g", 0.7712, 0, 0.5]]}}, "values": {"formation_energy_eV_per_atom": -0.806, "energy_above_hull_meV_per_atom": 0, "cohesive_energy_eV_per_atom": 4.69, "band_gap_eV": 0.0, "states_at_fermi_level_per_eV_per_atom": 1.3, "unenhanced_sommerfeld_coefficient_mJ_per_K2_per_mol_of_atoms": 3.06, "density_g_per_cm3": 7.18, "volume_Å3_per_atom": 21.08, "magnetic_order": "ferromagnetic", "kind_of_order_is_decided_in_this_method": false, "net_moment_μB_per_formula_unit": 1.06, "dimensions_of_bonding": 3, "is_polar": false, "nearest_neighbours_Å": {"Pd–Al": 2.67, "Ce–Pd": 3.02}, "neighbours": {"Ce": "5 Pd (4 at 3.02 and 1 at 3.04 Å), 6 Al (2 at 3.29 and 4 at 3.38 Å) and 4 Ce at 3.72 Å", "Pd1": "6 Al at 2.67 Å and 3 Ce at 3.04 Å", "Pd2": "3 Al at 2.86 Å and 6 Ce at 3.02 Å", "Al": "4 Pd (2 at 2.67 and 2 at 2.86 Å), 2 Al at 2.82 Å and 6 Ce (2 at 3.29 and 4 at 3.38 Å)"}, "lowest_mixture_of_other_formulas": [{"formula": "Ce3Pd4Al4", "space_group": "Immm", "share_of_atoms": 0.733, "formation_energy_eV_per_atom": -0.84, "structure_is_by_analogy": true}, {"formula": "Ce2PdAl", "space_group": "P6_3cm", "share_of_atoms": 0.267, "formation_energy_eV_per_atom": -0.606, "structure_is_by_analogy": true}], "energy_above_that_mixture_meV_per_atom": -29}, "measured": ["Measured at 295 K: a = 7.220 Å and c = 4.233 Å (Xue et al., Acta Crystallographica C, 1994; COD 2009561). The relaxed volume is 0.7% smaller. In the measured cell, the relaxed fractional coordinates put every atom within 0.02 Å of its measured place.", "The measured magnetic order is antiferromagnetic, incommensurate, with k = (1/2, 0, 0.35), at low temperature (quoted by Prokeš et al., Journal of Magnetism and Magnetic Materials, 2007).", "The measured ordered moment of its Ce atoms is about 1.7 μB, on the two thirds of the atoms that order, at a low temperature, by neutron diffraction (quoted by Huesges et al., arXiv:1709.02566, 2017). In Ce the orbital moment opposes the spin and is often the larger, so the measured moment can't be compared with a calculated spin, and any nearness of the two is chance.", "The measured Néel temperature is 2.7 K (quoted by Prokeš et al., Journal of Magnetism and Magnetic Materials, 2007).", "The measured direction of the moments is along the 4.2 Å axis, by neutron diffraction (quoted by Huesges et al., arXiv:1709.02566, 2017).", "The measured Sommerfeld coefficient is about 270 mJ/K² per mole of formula units, from the specific heat (quoted by Huesges et al., arXiv:1709.02566, 2017).", "A real order can be non-collinear, or repeat over a longer distance than any of the few arrangements that are calculated.", "An ordered moment that is measured by neutrons includes the orbital part, and in an antiferromagnet is lowered by zero-point fluctuations of the spins, while a calculated one is the spin within a sphere.", "Measured: Sommerfeld coefficient 19 mJ/(K²·mol of atoms) (in 12 T along c, 4f part, extrapolated to 0 K, specific heat).", "Measured: Sommerfeld coefficient 90 mJ/(K²·mol of atoms).", "Measured: Sommerfeld coefficient 83.3 mJ/(K²·mol of atoms) (ZrNiAl type, heavy fermion)."], "notes_on_the_results": {"notes": ["One structure of this formula that might lie lower, CePdAl (from the Materials Project, space group Pmmn, with 42 atoms in its primitive cell), went uncalculated, so the energy above the hull may be too low.", "The hull is built from a list of measured and predicted phases of these elements, in the same method. Most of those were relaxed by a learned potential and then loosely by DFT, which in a few left the potential's cell as it was. Where a further search of such a phase's structure and magnetic order ended lower and lowers the hull, that result counts.", "Another state ties with parallel spins, which are shown by convention.", "Another structure of this formula, one built by analogy with a form of SmPdAl, in space group Pnma, is level with the crystal, and has nearly the same volume.", "The relaxed crystal is itself among the listed phases, one from the Materials Project, and the Materials Project or the COD lists a sample in its space group.", "The magnetic order is undecided, since the lowest states are too close to rank with confidence."]}, "run_times": {"relaxation_and_ground_state": ["The learned potential PET-MAD, first guess at the structure, which DFT may not use (9 atoms): 10 s on 4 vCPUs (AMD EPYC).", "r²SCAN single point, 7 runs (9 atoms): from 53 s (324 k-points, light settings) to 14 min (324 k-points, spin-polarised, light settings) on 4 vCPUs (AMD EPYC), summing to 58 min.", "r²SCAN single point, 10 runs (spin-polarised): from 95 s (18 atoms, 180 k-points, light settings) to 43 min (18 atoms, 288 k-points) on 16 vCPUs (AMD EPYC), summing to 1.8 h.", "r²SCAN relaxation, with its SCF unconverged (9 atoms, 243 k-points, spin-polarised): 2.4 min on 16 vCPUs (AMD EPYC).", "r²SCAN relaxation (9 atoms, 243 k-points, spin-polarised, 8 steps): 5.2 min on 16 vCPUs (AMD EPYC).", "r²SCAN single point, with its SCF unconverged, 3 runs (18 atoms, spin-polarised, light settings): from 4.5 min (162 k-points) to 15 min (180 k-points) on 16 vCPUs (AMD EPYC), summing to 30 min.", "r²SCAN single point with band energies (9 atoms, 576 k-points, bands at 120 k-points, spin-polarised): 4.8 min on 16 vCPUs (AMD EPYC).", "Together these used 44 vCPU-hours."]}}